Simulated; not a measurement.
{"formula": "GaAlN2", "space_group": "Pmc2_1", "property": "Seebeck coefficient against doping and temperature", "of": {"carriers": "holes"}, "method": {"name": "Boltzmann equation at a constant relaxation time, on r²SCAN's bands with spin–orbit coupling", "program": "The DFT code and BoltzTraP2 26.3.1"}, "notes": ["BoltzTraP2 interpolated the bands from 190 k-points that symmetry leaves distinct, and misses further points near the edges by about 1 meV.", "Each mass is that of one parabolic band with as many holes and the same conductivity or Seebeck coefficient.", "The values without an axis are for grains of all orientations side by side.", "While one sign of carrier conducts, the coefficient depends on how the relaxation time changes with energy, and not on its length. The second set of values has scattering in proportion to the density of states, which in doped crystals missed measurements by more, nearly always falling short, and sometimes had the wrong sign.", "Doping only moves the Fermi level in the static crystal's bands, which is crude at 10²¹ per cm³. Phonon drag and polarons are left out, and whether the crystal can be so doped or so heated isn't calculated.", "The remaining notes are on the crystal's structure and ground state.", "The gap in r²SCAN is typically 20 to 30% too narrow, by our tests."], "caution": "Some of these results are doubtful; see the notes after them.", "values": {"net_doping_per_cm3": [1e+18, 1e+19, 1e+20, 1e+21], "seebeck_coefficient_microvolt_per_K": {"300 K": [640, 442, 253, 104], "600 K": [747, 549, 353, 172], "900 K": [802, 604, 407, 216]}, "seebeck_coefficient_with_scattering_by_density_of_states_microvolt_per_K": {"300 K": [558, 361, 182, 70], "600 K": [680, 482, 289, 127], "900 K": [744, 546, 350, 170]}, "seebeck_coefficient_by_axis_microvolt_per_K": {"a": {"300 K": [642, 445, 253, 105], "600 K": [749, 551, 355, 175], "900 K": [807, 609, 411, 222]}, "b": {"300 K": [664, 466, 275, 112], "600 K": [761, 563, 366, 177], "900 K": [808, 610, 412, 218]}, "c": {"300 K": [627, 430, 242, 98], "600 K": [737, 539, 344, 165], "900 K": [795, 596, 399, 211]}}, "conductivity_over_relaxation_time_1e18_per_ohm_m_s": {"300 K": [0.016, 0.16, 1.5, 15], "600 K": [0.015, 0.15, 1.5, 15], "900 K": [0.014, 0.14, 1.4, 14]}, "conductivity_over_relaxation_time_by_axis_1e18_per_ohm_m_s": {"a": {"300 K": [0.015, 0.15, 1.5, 14], "600 K": [0.015, 0.15, 1.5, 14], "900 K": [0.015, 0.15, 1.5, 15]}, "b": {"300 K": [0.01, 0.1, 1.0, 12], "600 K": [0.011, 0.11, 1.1, 12], "900 K": [0.011, 0.12, 1.2, 12]}, "c": {"300 K": [0.021, 0.21, 2.0, 18], "600 K": [0.018, 0.18, 1.8, 17], "900 K": [0.017, 0.17, 1.7, 17]}}, "fermi_level_below_the_valence_band_top_eV": {"300 K": [-0.12, -0.06, 0.0, 0.11], "600 K": [-0.31, -0.19, -0.07, 0.09], "900 K": [-0.52, -0.34, -0.16, 0.05]}, "conductivity_mass_in_electron_masses": {"300 K": [1.8, 1.8, 1.8, 1.9], "600 K": [1.9, 1.9, 1.9, 1.9], "900 K": [1.9, 1.9, 1.9, 2.0]}, "seebeck_mass_in_electron_masses": {"300 K": [3.1, 3.1, 3.2, 3.8], "600 K": [3.6, 3.6, 3.6, 3.7], "900 K": [3.6, 3.7, 3.7, 3.7]}, "highest_power_factor_over_relaxation_time_1e10_W_per_m_K2_s": {"300 K": 16, "600 K": 43, "900 K": 67}, "doping_at_that_power_factor_per_cm3": {"300 K": 1e+21, "600 K": 1e+21, "900 K": 1e+21}, "seebeck_coefficient_at_that_power_factor_microvolt_per_K": {"300 K": 106, "600 K": 172, "900 K": 216}, "gap_of_these_bands_eV": 3.56}, "structure": {"cell": {"a": 3.145, "b": 5.438, "c": 5.093}, "sites": [["Ga", "2a", 0, 0.1683, 0], ["Al", "2b", 0.5, 0.3342, 0.4995], ["N", "2a", 0, 0.1734, 0.385], ["N", "2b", 0.5, 0.3404, 0.8712]], "relaxed_in": "r²SCAN", "starting_structure": "an ordered model of a disordered alloy, made by putting other elements into a structure from the Materials Project or the Crystallography Open Database and relaxing it with the learned potential PET-OMat"}, "ground_state": {"method": "r²SCAN", "program": "dft", "energy_above_hull_meV_per_atom": 3, "magnetic_order": "none"}, "notes_on_the_results": {"notes": ["The bands have a gap of 3.56 eV, against a gap of 3.56 eV without spin–orbit coupling.", "Within 0.3 eV of their top, the valence bands have maxima at Γ (one valley, shared by 2 bands) and at Γ (one valley, 0.07 eV lower).", "The highest power factor is sought among the dopings of 10¹⁷ to 10²¹ per cm³ that give the coefficient the carriers' own sign, and leave the Fermi level within 0.5 eV of the gap. At 600 and 900 K it is still rising at one of those limits."], "on_the_method": {"known_error": "In our only tests with gaps over 1 eV in r²SCAN, on three oxides and TiCoSb, whose gaps reach 2.2 eV, it fell short of all 14 measured coefficients, typically by a third."}}, "run_times": {"this_property": ["r²SCAN+SOC single point with band energies, 2 runs (8 atoms, 108 k-points): 9 s (bands at 90 k-points) and 11 s (bands at 91 k-points) on 16 vCPUs.", "r²SCAN+SOC single point with band energies (8 atoms, 108 k-points, bands at 29 k-points): 16 s on 4 vCPUs (AMD EPYC).", "BoltzTraP2, band interpolation and Boltzmann transport (8 atoms, 14 bands, 190 irreducible k-points): 16 s on 4 vCPUs (AMD EPYC).", "BoltzTraP2, band interpolation and search for valleys (8 atoms, 14 bands, 190 irreducible k-points): 5 s on 4 vCPUs (Intel Xeon).", "Together these used 7.8 vCPU-minutes."]}}